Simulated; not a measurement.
{"formula": "Ag2F3", "space_group": "C2/c", "property": "a calculation that gave no result", "of": {"calculation": "magnetocrystalline anisotropy", "settings": {"functional": "r2SCAN", "self-consistent": false}}, "method": {"name": "magnetocrystalline anisotropy, for the crystal as relaxed in r²SCAN", "program": "dft"}, "notes": ["The remaining notes are on the crystal's structure and ground state.", "r²SCAN can choose the wrong magnetic order, or give one to a crystal that really has none."], "caution": "The crystal's structure or ground state is in some doubt; see the notes after the results.", "structure": {"cell": {"a": 9.516, "b": 6.348, "c": 5.75, "beta": 122.71}, "sites": [["Ag", "4c", 0.25, 0.25, 0], ["Ag", "4e", 0, 0.2432, 0.25], ["F", "4e", 0, 0.864, 0.25], ["F", "8f", 0.2056, 0.4061, 0.6472]], "relaxed_in": "r²SCAN", "starting_structure": "a calculated one from the Open Quantum Materials Database"}, "ground_state": {"method": "r²SCAN", "program": "dft", "energy_above_hull_meV_per_atom": 18, "magnetic_order": "antiferromagnetic", "kind_of_order_is_decided_in_this_method": false}, "notes_on_the_results": {"notes": ["The anisotropy is not settled, since second variation couldn't be solved, and self-consistent runs alone aren't made for an order of so low a symmetry. The finest k-mesh has 60 points, with a smearing of 0.05 eV.", "The remaining notes are on the crystal's structure and ground state.", "The crystal's relaxation began in space group R-3c with 10 atoms in the primitive cell, and didn't keep that symmetry.", "The magnetic order is undecided, since the states that were compared may fill their orbitals differently.", "Against the structure on which the magnetic orders were first compared, the lowest one's relaxation strains the crystal by up to 4.6% and shifts atoms by up to 0.24 Å.", "Without a U, the gap in r²SCAN of a compound with moments on an open d shell can be several times too narrow."]}, "run_times": {"this_calculation": ["r²SCAN single point with force-theorem magnetic anisotropy, stopped by an error (20 atoms, 60 k-points, spin-polarised): 51 s on 16 vCPUs (AMD EPYC).", "r²SCAN single point (20 atoms, 60 k-points, spin-polarised): 29 s on 16 vCPUs (AMD EPYC).", "pymatgen, Ewald sums of magnetic dipoles: 1 s on 4 vCPUs (Intel Xeon).", "Together these used 21 vCPU-minutes."]}}